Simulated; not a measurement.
{"formula": "SrNdAgS3", "space_group": "C2/m", "property": "relaxed structure and formation energy", "method": {"name": "r²SCAN", "program": "our DFT code", "known_error": "On compounds of trivalent lanthanides with 4f in the core in our tests, it missed measured volumes by 1.5% and five formation enthalpies by 0.1 eV per atom on average. Its competing phases and elements may have used any of our builds. Put on one zero, their energies agreed within 0.13 meV per atom in nine of ten, but about one magnetic run in fifty ended in another state."}, "notes": ["A learned potential took the relaxation's first steps, and DFT finished it. No distortion of lower symmetry was looked for, except any that an order of spins or orbitals brings, so the crystal may be unstable against one.", "The hull is built from a list of measured and predicted phases of these elements, in the same method. Most of those were relaxed by a learned potential and then loosely by DFT, which in a few left the potential's cell as it was.", "A label such as S1 counts that element's sites, in the structure's order.", "Our list of phases has no other structure of this formula, so none was compared.", "Nd is calculated as trivalent, with its 4f electrons held in the core, so their moment and levels are left out. Its PAW file is pslibrary's, regenerated with an added f projector that was set by agreement with VASP.", "Holding 4f in the core leaves false steps in formation energy from one lanthanide to the next. The energy above the hull mostly cancels these steps. A frozen 4f shell overstates the lanthanides' contraction. In our r²SCAN tests against measured cells, insulators' volumes were typically 2% too large with Pr or Nd and 1 to 2% too small with Dy to Tm, against 0.5% too large with Y, La or Lu.", "r²SCAN puts Cu's and Ag's filled d levels too high, so such a compound's gap is typically 0.6 to 1.1 eV too narrow, and can close."], "structure": {"cell": {"a": 17.762, "b": 4.052, "c": 8.403, "beta": 103.79}, "sites": [["Ag", "4i", 0.023, 0, 0.7115], ["Sr", "4i", 0.3692, 0, 0.9289], ["Nd", "4i", 0.3356, 0, 0.4094], ["S", "2a", 0, 0, 0], ["S", "2d", 0, 0.5, 0.5], ["S", "4i", 0.1712, 0, 0.3551], ["S", "4i", 0.1787, 0, 0.8304]], "relaxed_in": "r²SCAN", "before_relaxation": {"source": "a calculated one from the Open Quantum Materials Database", "space_group": "C2/m", "cell": {"a": 17.747, "b": 4.056, "c": 8.426, "beta": 103.6}, "sites": [["Ag", "4i", 0.0239, 0, 0.7119], ["Sr", "4i", 0.3693, 0, 0.9267], ["Nd", "4i", 0.3352, 0, 0.4074], ["S", "2a", 0, 0, 0], ["S", "2d", 0, 0.5, 0.5], ["S", "4i", 0.1711, 0, 0.3567], ["S", "4i", 0.1797, 0, 0.8325]]}}, "values": {"formation_energy_eV_per_atom": -1.843, "energy_above_hull_meV_per_atom": 9, "band_gap_eV": 1.14, "gap_is_direct": false, "least_direct_gap_eV": 1.17, "density_g_per_cm3": 4.93, "volume_Å3_per_atom": 24.47, "magnetic_order_without_4f_moments": "none", "dimensions_of_bonding": 3, "is_polar": false, "nearest_neighbours_Å": {"Ag–S": 2.55, "Nd–S": 2.83, "Sr–S": 3.03}, "neighbours": {"Ag": "5 S (4 at 2.55 to 2.71 and 1 at 3.36 Å), 1 Ag at 3.45 Å and 2 Nd at 3.56 Å", "Sr": "7 S at 3.03 to 3.29 Å", "Nd": "6 S (2 at 2.83, 1 at 2.84 and 3 at 2.85 Å) and 2 Ag at 3.56 Å [NdS₆ octahedron, angles 84 to 96°]", "S1": "2 Ag at 2.55 Å (180° apart) and 4 Sr at 3.03 Å", "S2": "4 Ag at 2.66 Å and 2 Nd at 2.84 Å", "S3": "3 Nd at 2.85 Å, 2 Sr at 3.08 Å and 1 Ag at 3.36 Å", "S4": "1 Ag at 2.71 Å, 2 Nd at 2.83 Å and 3 Sr (2 at 3.12 and 1 at 3.29 Å)"}, "shortest_distances_of_other_pairs_Å": {"Ag–Sr": 3.76}, "lowest_mixture_of_other_formulas": [{"formula": "NdAgS2", "space_group": "P2_1/c", "share_of_atoms": 0.667, "formation_energy_eV_per_atom": -1.545, "structure_is_by_analogy": true}, {"formula": "SrS", "space_group": "Fm-3m", "share_of_atoms": 0.333, "formation_energy_eV_per_atom": -2.464, "structure_is_from": "the Materials Project"}], "energy_above_that_mixture_meV_per_atom": 9}, "notes_on_the_results": {"notes": ["Through its 5 S, Ag shares edges with 1 Ag, 4 Sr and 4 Nd, and corners with 5 Ag (Ag–S–Ag 99 to 180°), 1 Sr and 1 Nd. Through its 7 S, Sr shares faces with 2 Sr, edges with 4 Ag, 3 Sr and 4 Nd, and corners with 1 Ag, 2 Sr and 4 Nd. Through its 6 S, Nd shares edges with 4 Ag, 4 Sr and 4 Nd, and corners with 1 Ag, 4 Sr and 1 Nd (Nd–S–Nd 180°).", "The formation energy is relative to fcc Ag, fcc Sr (ferromagnetic in r²SCAN, unlike the real metal; the moments lower that metal by about 8 meV per Sr atom), double hcp Nd and orthorhombic S₈.", "No moments survive from a start with parallel spins.", "The band gap is indirect, from Γ to the zone-boundary point k = (1, 0, 0). The least direct gap lies at the zone-boundary point k = (1, 0, 0). Here k is in the reciprocal axes of the conventional cell."]}, "run_times": {"relaxation_and_ground_state": ["The learned potential PET-OMat, first guess at the structure, which DFT may not use (12 atoms): 10 s on 4 vCPUs (Intel Xeon).", "Our DFT code, r²SCAN single point, 2 runs (12 atoms): 22 s (36 k-points, spin-polarised) and 35 s (135 k-points) on 4 vCPUs (Intel Xeon).", "Our DFT code, r²SCAN relaxation (12 atoms, 36 k-points, 5 steps): 24 s on 4 vCPUs (Intel Xeon).", "Our DFT code, r²SCAN single point with band energies (12 atoms, 36 k-points, bands at 86 k-points): 11 s on 16 vCPUs (Intel Xeon).", "Our DFT code, r²SCAN single point with band energies (12 atoms, 36 k-points, bands at 10 k-points): 17 s on 4 vCPUs (Intel Xeon).", "Together these used 10 vCPU-minutes."]}}